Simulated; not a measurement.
{"layers_of": "ZrCp", "formula": "ZrC5H5", "series": "Only the coverage changes.", "abbreviations": {"Cp": "cyclopentadienyl, C5H5"}, "face": "D0₂₃-ZrAl₃(110)", "about": "Part of a network of reactions for the thermal atomic layer deposition of ZrAl3 on itself. The slab was cut from the crystal at rev-vdW-DF2's lattice (a = 4.007, c = 17.296 Å), and is 8.6 Å thick, with its lowest 57% of atoms held and Al outermost. In rev-vdW-DF2 it had the lowest surface energy of 26 endings of 5 low-index faces that aren't polar, each in its smallest cell, at chemical potentials midway between those of the film's equilibria with its two neighbouring solids. In rev-vdW-DF2's tests of this slab with Cl, CO and an adatom, a finer k-mesh than the energies' moved an energy of adsorption by up to 0.03 eV (1.9%), a wider cell (where the site was the same) by 0.01 eV (0.7%), and more held layers by 0.05 eV (3.6%), where the percentages are of those energies' mean size. The film is taken to be this form of the crystal, though it may grow in another, or be amorphous.", "method": "Plane-wave PAW DFT in our DFT code. rev-vdW-DF2 made the structures and vibrations, from starts that learned potentials proposed, and r²SCAN+rVV10, optB88-vdW and RPBE are single points on those structures. optB88-vdW is close kin to rev-vdW-DF2, so their agreement shows little. RPBE has no dispersion, so it binds large fragments too weakly, to the slab and to each other. A star marks what is adsorbed. Energies are electronic, with no zero-point energy unless they say so. PET-MAD ran with D3 dispersion. The slab is Al66Zr18, with its lowest 48 atoms held, in a cell of 1.47 nm² by 30 Å, with a dipole correction. Its k-mesh is 2×2 shifted for structures and 3×3 shifted for energies, which are extrapolated from a Gaussian smearing of 0.2 eV. Each energy had a search for lower electronic states. rev-vdW-DF2's also tested for a magnet, and the other methods have spin only where it found one. Each layer is the lowest that was found with every copy whole and touching the slab, and with no atom of the slab over about 1.8 Å from its site. It has to repeat with the cell, so an order that doesn't fit is missed. Copies may not come within bonding distance, of about 1.25 single bonds, except by metal, Si or B atoms, or as bare P. Nothing here tests a layer against breaking up, or against a compound of the film. The cell holds only a few copies, and some counts can't pack evenly in it. So where the binding jumps, and by how much, depends on the cell as well as on the ligand. ", "known_errors": ["Against 9 binding energies of H, O and small molecules on Ru, Rh and Ir, derived from measurements, the mean absolute error was 0.33 eV (29% of the mean size) in rev-vdW-DF2, 0.49 (43%) in r²SCAN+rVV10, 0.33 (29%) in optB88-vdW and 0.29 (25%) in RPBE. In rev-vdW-DF2, all of them were too strong. RPBE's error is mostly that of NH₃ and two alkanes, which it binds too weakly or not at all. In rev-vdW-DF2, 7 differences between them of over 0.2 eV (0.61 on average) were 25% off, and 100% had the right sign. So rev-vdW-DF2 missed our pass mark (0.2 eV and 25%, with differences under 50% off and 85% right in sign). Trends between faces are barely tested. No measured case had a halogen, a precursor or a large ligand, or was on Mo or a compound.", "Against the 7 densest layers seen in vacuum on Ru and Rh, the mean absolute error was 0.10 of a layer (17% of the mean size) in rev-vdW-DF2, 0.14 (23%) in r²SCAN+rVV10, 0.10 (17%) in optB88-vdW and 0.08 (14%) in RPBE. Ours end where one more molecule binds by under 30 kT, partly at assumed temperatures, and Cl's and Br's were 56% and 31% too dense in rev-vdW-DF2, though slow sticking may limit the measured ones. Against 2 measured falls of binding with coverage on Ru, the mean absolute error was 0.18 eV (41% of the mean size) in rev-vdW-DF2, 0.15 (34%) in r²SCAN+rVV10, 0.18 (40%) in optB88-vdW and 0.07 (16%) in RPBE. So rev-vdW-DF2 met our pass mark (20% in the layers, and 0.2 eV and 50% in the falls). No measured case was of a large ligand, or on Mo or a compound.", "For 42 random fragments and faces, a search twice as long from another seed differed by 0.010 eV a copy on average over 216 counts (4% of their mean change with coverage), and 0.24 at worst, where no atom of the slab had moved by over 0.8 Å. Where one had, it was 0.037 eV a copy on average over 69 counts (11% of their mean change with coverage), and 0.23 at worst.", "In 54 random cases with no spin in the narrower cells, VASP's r²SCAN+rVV10 gave the changes in a copy's mean energy with coverage within 0.011 eV of this program's on average (2.4% of their mean size), and 0.05 eV at worst."], "search": "At each count the learned potential PET-MAD began 64 to 96 relaxations, of ordered and random arrangements and of changes to the lowest. Another learned potential also ranked the lowest, with short anneals. DFT relaxed up to 4 of each count, and a lower one may exist.", "reaction": "Zr(solid) + 5 CH4(g) → Zr(Cp)* + 7.5 H2(g)", "how_to_read": "A further copy's energy is the mean for those added since the row before. Structures have z from the clean slab's highest atom, and leave out H. Distances between copies leave out H.", "clean_face_in_rev-vdW-DF2": {"sides_Å": [[12.13, 0.0], [-0.21, 12.12]], "repeats_of_its_smallest_cell": 3, "work_function_eV": 4.21, "highest_atoms_Å": "Zr 9.42 6.63 -1.50; Zr 5.44 2.59 -1.50; Zr 1.26 10.68 -1.50; Zr 10.65 1.44 -1.50; Zr 6.47 9.53 -1.50; Zr 2.50 5.49 -1.50; Al 0.51 3.47 -1.13; Al 8.45 11.56 -1.13; Al 4.48 7.51 -1.12; Al 7.44 4.61 -1.13; Al 3.46 0.57 -1.13; Al 11.41 8.65 -1.13; Al 4.97 5.06 0.00; Al 1.00 1.02 0.00; Al 8.94 9.10 0.00; Al 6.94 7.06 0.00; Al 2.97 3.02 0.00; Al 10.91 11.10 0.00; Al 12.02 6.06 -0.31; Al 8.05 2.02 -0.31; Al 3.87 10.10 -0.31; Al 10.03 4.04 -0.31; Al 5.85 12.12 -0.31; Al 1.88 8.08 -0.31"}, "layers": [{"copies": 1, "per_nm²": 0.7, "each_further_copy_eV": {"rev-vdW-DF2": 3.45, "r²SCAN+rVV10": 3.96, "optB88-vdW": 3.42, "RPBE": 4.44, "range": "1.02 eV, 27% of their mean size (0.54 eV without RPBE)", "signs": "agree"}, "in_rev-vdW-DF2": {"copies_by_their_bonds": {"Zr to 5 Al": 1}, "bonds_to_the_slab_Å": {"Zr–Al": "2.77 to 2.92"}, "mean_bader_charge_e": 0.65, "work_function_eV": 4.12, "largest_move_of_a_slab_atom_Å": 0.41, "structure_Å": "Zr 0.40 3.58 1.25; C 0.50 4.85 3.38; C 1.49 3.83 3.46; C 0.83 2.57 3.51; C -0.57 2.81 3.45; C -0.78 4.21 3.37"}}, {"copies": 2, "per_nm²": 1.4, "each_further_copy_eV": {"rev-vdW-DF2": 3.44, "r²SCAN+rVV10": 3.94, "optB88-vdW": 3.39, "RPBE": 4.53, "range": "1.14 eV, 30% of their mean size (0.55 eV without RPBE)", "signs": "agree"}, "mean_of_all_copies_eV": {"rev-vdW-DF2": 3.44, "r²SCAN+rVV10": 3.95, "optB88-vdW": 3.4, "RPBE": 4.48}, "in_rev-vdW-DF2": {"copies_by_their_bonds": {"Zr to 5 Al": 2}, "bonds_to_the_slab_Å": {"Zr–Al": "2.77 to 2.92"}, "to_the_nearest_other_copy_Å": "3.85", "mean_bader_charge_e": 0.64, "work_function_eV": 4.09, "largest_move_of_a_slab_atom_Å": 0.41, "structure_Å": "Zr 4.36 7.61 1.25; C 4.87 6.68 3.54; C 3.46 6.64 3.40; C 2.98 7.97 3.29; C 4.11 8.85 3.37; C 5.27 8.04 3.53; Zr 8.37 11.66 1.25; C 8.48 10.59 3.49; C 7.27 11.34 3.47; C 7.61 12.72 3.41; C 9.02 12.82 3.39; C 9.57 11.51 3.44"}}, {"copies": 3, "per_nm²": 2.0, "each_further_copy_eV": {"rev-vdW-DF2": 3.49, "r²SCAN+rVV10": 3.97, "optB88-vdW": 3.44, "RPBE": 4.8, "range": "1.36 eV, 35% of their mean size (0.53 eV without RPBE)", "signs": "agree"}, "mean_of_all_copies_eV": {"rev-vdW-DF2": 3.46, "r²SCAN+rVV10": 3.96, "optB88-vdW": 3.41, "RPBE": 4.59}, "in_rev-vdW-DF2": {"copies_by_their_bonds": {"Zr to 5 Al": 3}, "bonds_to_the_slab_Å": {"Zr–Al": "2.78 to 2.93"}, "to_the_nearest_other_copy_Å": "3.64 to 3.65", "mean_bader_charge_e": 0.61, "work_function_eV": 4.04, "largest_move_of_a_slab_atom_Å": 0.4, "structure_Å": "Zr 4.39 7.62 1.26; C 4.79 8.20 3.69; C 5.03 6.81 3.56; C 3.80 6.19 3.20; C 2.80 7.20 3.11; C 3.42 8.45 3.42; Zr 8.36 11.66 1.26; C 8.70 12.31 3.69; C 9.00 10.93 3.58; C 7.81 10.25 3.22; C 6.76 11.21 3.11; C 7.32 12.49 3.40; Zr 0.42 3.58 1.26; C 0.80 4.18 3.69; C 1.02 2.79 3.57; C -0.21 2.17 3.20; C -1.20 3.19 3.10; C -0.57 4.44 3.40"}}, {"copies": 4, "per_nm²": 2.7, "each_further_copy_eV": {"rev-vdW-DF2": 3.82, "r²SCAN+rVV10": 4.32, "optB88-vdW": 3.73, "RPBE": 5.29, "range": "1.56 eV, 36% of their mean size (0.59 eV without RPBE)", "signs": "agree"}, "mean_of_all_copies_eV": {"rev-vdW-DF2": 3.55, "r²SCAN+rVV10": 4.05, "optB88-vdW": 3.49, "RPBE": 4.76}, "in_rev-vdW-DF2": {"copies_by_their_bonds": {"Zr to 5 Al": 4}, "bonds_to_the_slab_Å": {"Zr–Al": "2.80 to 3.01"}, "to_the_nearest_other_copy_Å": "3.58 to 3.60", "mean_bader_charge_e": 0.6, "work_function_eV": 4.02, "largest_move_of_a_slab_atom_Å": 0.38, "structure_Å": "Zr 3.22 12.53 1.33; C 4.22 12.10 3.57; C 3.81 10.82 3.10; C 2.39 10.81 3.03; C 1.92 12.08 3.44; C 3.05 12.89 3.78; Zr 7.47 4.62 1.31; C 7.91 3.81 3.65; C 6.51 3.68 3.44; C 5.96 4.99 3.29; C 7.03 5.93 3.40; C 8.23 5.20 3.62; Zr 0.55 3.64 1.33; C -0.45 4.07 3.57; C -0.05 5.35 3.10; C 1.37 5.36 3.02; C 1.84 4.09 3.44; C 0.71 3.28 3.78; Zr 8.42 11.55 1.31; C 7.98 12.35 3.65; C 9.38 12.48 3.44; C 9.93 11.18 3.29; C 8.86 10.24 3.40; C 7.66 10.97 3.62"}}, {"copies": 5, "per_nm²": 3.4, "each_further_copy_eV": {"rev-vdW-DF2": 4.76, "r²SCAN+rVV10": 5.35, "optB88-vdW": 4.72, "RPBE": 6.85, "range": "2.13 eV, 39% of their mean size (0.63 eV without RPBE)", "signs": "agree"}, "mean_of_all_copies_eV": {"rev-vdW-DF2": 3.79, "r²SCAN+rVV10": 4.31, "optB88-vdW": 3.74, "RPBE": 5.18}, "in_rev-vdW-DF2": {"copies_by_their_bonds": {"Zr to 5 Al": 4, "Zr to 4 Al and 1 Zr": 1}, "bonds_to_the_slab_Å": {"Zr–Al": "2.77 to 3.22", "Zr–Zr": "3.04"}, "to_the_nearest_other_copy_Å": "3.06 to 3.34", "contacts_of_bonding_length_between_copies": {"Zr–Zr": 1}, "mean_bader_charge_e": 0.53, "work_function_eV": 3.93, "largest_move_of_a_slab_atom_Å": 0.37, "structure_Å": "Zr 4.49 7.66 1.31; C 3.25 8.85 3.14; C 2.87 7.48 3.15; C 4.00 6.71 3.54; C 5.08 7.62 3.76; C 4.61 8.93 3.52; Zr 7.45 4.56 1.42; C 9.07 4.07 3.22; C 7.82 3.93 3.85; C 7.18 5.19 3.87; C 8.06 6.13 3.27; C 9.23 5.44 2.87; Zr 0.58 3.55 1.37; C 1.23 2.12 3.32; C -0.09 2.56 3.62; C -0.06 3.96 3.82; C 1.28 4.40 3.65; C 2.08 3.27 3.35; Zr 5.54 2.04 1.48; C 4.45 0.96 3.50; C 5.64 1.58 3.97; C 6.74 0.90 3.39; C 6.23 -0.14 2.56; C 4.81 -0.08 2.62; Zr 11.38 8.77 1.36; C 12.05 8.90 3.82; C 10.72 8.42 3.76; C 9.89 9.46 3.26; C 10.72 10.59 3.00; C 12.06 10.23 3.34"}}, {"copies": 6, "per_nm²": 4.1, "each_further_copy_eV": {"rev-vdW-DF2": 5.16, "r²SCAN+rVV10": 5.67, "optB88-vdW": 5.18, "RPBE": 7.62, "range": "2.46 eV, 42% of their mean size (0.51 eV without RPBE)", "signs": "agree"}, "mean_of_all_copies_eV": {"rev-vdW-DF2": 4.02, "r²SCAN+rVV10": 4.53, "optB88-vdW": 3.98, "RPBE": 5.59}, "in_rev-vdW-DF2": {"copies_by_their_bonds": {"Zr to 5 Al": 3, "Zr to 2 Al": 3}, "bonds_to_the_slab_Å": {"Zr–Al": "2.81 to 3.04"}, "to_the_nearest_other_copy_Å": "2.68", "contacts_of_bonding_length_between_copies": {"Zr–Zr": 6, "C–Zr": 6, "H–Zr": 3}, "mean_bader_charge_e": 0.37, "work_function_eV": 2.99, "largest_move_of_a_slab_atom_Å": 0.35, "structure_Å": "Zr 11.42 8.59 1.33; C 11.01 7.21 3.42; C 10.88 8.59 3.75; C 12.16 9.23 3.50; C 13.08 8.18 3.14; C 12.36 6.97 3.04; Zr 3.47 0.50 1.33; C 4.41 -1.11 3.04; C 3.06 -0.87 3.42; C 2.93 0.51 3.75; C 4.21 1.15 3.50; C 5.14 0.10 3.14; Zr 7.44 4.54 1.33; C 7.03 3.17 3.42; C 6.90 4.55 3.75; C 8.18 5.19 3.50; C 9.11 4.14 3.14; C 8.39 2.93 3.04; Zr 8.48 7.61 2.38; C 6.10 8.29 2.83; C 6.83 9.47 2.50; C 7.77 9.72 3.53; C 7.63 8.69 4.51; C 6.59 7.83 4.08; Zr 12.66 -0.47 2.38; C 10.28 0.21 2.83; C 11.01 1.39 2.50; C 11.95 1.63 3.53; C 11.81 0.61 4.51; C 10.77 -0.25 4.08; Zr 4.51 3.57 2.38; C 2.13 4.25 2.83; C 2.86 5.43 2.49; C 3.79 5.68 3.53; C 3.66 4.65 4.51; C 2.62 3.79 4.08"}}, {"copies": 7, "per_nm²": 4.8, "each_further_copy_eV": {"rev-vdW-DF2": 7.16, "r²SCAN+rVV10": 7.72, "optB88-vdW": 7.06, "RPBE": 8.66, "range": "1.60 eV, 21% of their mean size (0.66 eV without RPBE)", "signs": "agree"}, "mean_of_all_copies_eV": {"rev-vdW-DF2": 4.47, "r²SCAN+rVV10": 4.99, "optB88-vdW": 4.42, "RPBE": 6.03}, "in_rev-vdW-DF2": {"copies_by_their_bonds": {"Zr to 5 Al": 3, "Zr to 1 Al": 2, "Zr to 5 Al and 1 Zr": 1, "Zr to 2 Al and 1 Zr": 1}, "bonds_to_the_slab_Å": {"Zr–Al": "2.78 to 3.38", "Zr–Zr": "3.63 to 3.85"}, "to_the_nearest_other_copy_Å": "2.28 to 3.18", "contacts_of_bonding_length_between_copies": {"C–Zr": 7, "Zr–Zr": 4, "H–Zr": 3}, "mean_bader_charge_e": 0.39, "work_function_eV": 3.28, "moment_of_the_cell_μB": 1.36, "largest_move_of_a_slab_atom_Å": 0.4, "structure_Å": "Zr 6.00 5.42 3.11; C 6.35 3.55 4.73; C 4.99 3.51 4.31; C 4.33 4.66 4.84; C 5.28 5.39 5.59; C 6.53 4.73 5.51; Zr 0.40 3.50 1.38; C 2.40 4.09 2.60; C 1.71 3.16 3.43; C 0.50 3.78 3.88; C 0.43 5.07 3.28; C 1.64 5.28 2.54; Zr 11.52 8.80 1.35; C 12.99 8.95 3.34; C 11.73 8.62 3.88; C 10.81 9.65 3.58; C 11.52 10.70 2.91; C 12.90 10.27 2.74; Zr 8.45 -0.42 1.24; C 7.99 1.68 2.42; C 9.26 1.24 2.91; C 9.04 0.09 3.70; C 7.66 -0.22 3.68; C 6.99 0.76 2.89; Zr 4.55 7.78 1.41; C 3.90 9.49 3.26; C 5.13 9.90 2.68; C 6.11 8.92 2.96; C 5.47 7.85 3.67; C 4.10 8.24 3.88; Zr 10.24 5.90 2.03; C 8.21 4.96 2.80; C 8.17 6.41 3.16; C 9.15 6.67 4.18; C 9.72 5.43 4.54; C 9.26 4.41 3.68; Zr 1.06 0.45 3.59; C 2.46 0.40 5.64; C 1.79 -0.86 5.58; C 0.40 -0.63 5.75; C 0.19 0.77 5.91; C 1.46 1.40 5.87"}}, {"copies": 8, "per_nm²": 5.4, "each_further_copy_eV": {"rev-vdW-DF2": 7.16, "r²SCAN+rVV10": 8.0, "optB88-vdW": 7.12, "RPBE": 10.05, "range": "2.93 eV, 36% of their mean size (0.88 eV without RPBE)", "signs": "agree"}, "mean_of_all_copies_eV": {"rev-vdW-DF2": 4.8, "r²SCAN+rVV10": 5.37, "optB88-vdW": 4.76, "RPBE": 6.53}, "in_rev-vdW-DF2": {"copies_by_their_bonds": {"Zr to 5 Al": 3, "Zr to 1 Al": 3, "Zr to 4 Al and 1 Zr": 2}, "bonds_to_the_slab_Å": {"Zr–Al": "2.81 to 3.46", "Zr–Zr": "3.12 to 3.17"}, "to_the_nearest_other_copy_Å": "2.25 to 2.66", "contacts_of_bonding_length_between_copies": {"Zr–Zr": 7, "H–Zr": 4, "C–Zr": 12}, "mean_bader_charge_e": 0.3, "work_function_eV": 3.12, "largest_move_of_a_slab_atom_Å": 0.48, "structure_Å": "Zr 2.16 5.70 1.72; C 2.42 5.48 4.12; C 2.47 4.60 5.30; C 1.45 5.01 6.18; C 0.78 6.12 5.62; C 1.37 6.42 4.39; Zr 8.38 -0.45 1.31; C 8.05 1.43 2.80; C 8.83 0.52 3.57; C 8.00 -0.62 3.84; C 6.71 -0.33 3.31; C 6.75 0.90 2.66; Zr 0.27 3.58 1.37; C -1.72 3.62 2.79; C -1.50 2.29 2.29; C -0.35 1.75 2.87; C 0.25 2.78 3.67; C -0.64 3.90 3.67; Zr 9.99 10.17 3.25; C 12.10 10.57 4.55; C 11.65 9.28 4.93; C 10.45 9.41 5.66; C 10.16 10.79 5.76; C 11.17 11.51 5.07; Zr 9.40 6.07 1.54; C 8.25 7.36 4.35; C 9.37 6.41 4.39; C 10.43 6.80 3.55; C 10.03 7.95 2.76; C 8.56 8.09 3.08; Zr 4.30 7.67 1.33; C 5.46 9.36 2.49; C 5.30 8.33 3.47; C 3.91 8.30 3.83; C 3.22 9.23 3.04; C 4.17 9.91 2.21; Zr 2.74 3.01 3.51; C 3.87 0.88 3.26; C 2.53 0.55 3.57; C 2.31 0.89 4.94; C 3.50 1.45 5.45; C 4.47 1.44 4.42; Zr 6.82 6.18 3.06; C 6.36 3.79 3.24; C 5.15 4.42 3.62; C 5.40 5.14 4.83; C 6.72 4.85 5.24; C 7.32 4.02 4.26"}}], "denser_layers": "With 9 copies PET-MAD's relaxations left no such layer: a copy rose out of contact with the slab (15 starts); two copies came within bonding distance (10 starts); a copy broke up (7 starts). DFT didn't try that count. Beyond 6 in the cell further copies bind over 3.5 eV more weakly than a lone one in rev-vdW-DF2, so those rows are forced packings. A real layer may saturate well before that.", "whether_the_methods_agree_on_further_copies": {"margin_eV": 0.05, "on_each_member's_sign": {"agree": 8, "disagree": 0}, "on_each_pair's_order": {"agree": 24, "disagree": 0, "too_close_to_tell": 4}}, "run_times": ["a search for a fragment's layers with the learned potential PET-MAD (194 atoms): 5,355 s on 16 vCPUs (Intel Xeon).", "anneals by molecular dynamics, and relaxations with a learned potential, and not DFT, 8 runs (95 to 172 atoms): 109 to 163 s each on one shared H100.", "relaxations with a learned potential, and not DFT, 8 runs (95 to 172 atoms): 2 to 6 s each on one shared H100.", "rev-vdW-DF2 relaxation of a slab in our DFT code, 33 runs (84 to 172 atoms): 34 to 1,610 s each on 16 vCPUs (AMD EPYC, Intel Xeon).", "rev-vdW-DF2 single point on a slab in our DFT code, with a search for lower electronic states, 9 runs (84 to 172 atoms): 39 to 657 s each on 16 vCPUs (AMD EPYC, Intel Xeon).", "r²SCAN+rVV10 single point on a slab in our DFT code, with a search for lower electronic states, 8 runs (84 to 172 atoms): 180 to 641 s each on 16 vCPUs (AMD EPYC, Intel Xeon).", "optB88-vdW single point on a slab in our DFT code, with a search for lower electronic states, 8 runs (84 to 172 atoms): 39 to 347 s each on 16 vCPUs (AMD EPYC, Intel Xeon).", "RPBE single point on a slab in our DFT code, with a search for lower electronic states, 8 runs (84 to 172 atoms): 52 to 197 s each on 16 vCPUs (AMD EPYC, Intel Xeon).", "rev-vdW-DF2 single point on a slab in our DFT code, with a search for lower electronic states (161 atoms): 185 s on 32 vCPUs (AMD EPYC).", "r²SCAN+rVV10 single point on a slab in our DFT code, with a search for lower electronic states (161 atoms): 612 s on 32 vCPUs (AMD EPYC).", "optB88-vdW single point on a slab in our DFT code, with a search for lower electronic states (161 atoms): 160 s on 32 vCPUs (AMD EPYC).", "RPBE single point on a slab in our DFT code, with a search for lower electronic states (161 atoms): 110 s on 32 vCPUs (AMD EPYC)."]}